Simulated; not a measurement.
{"formula": "C4H6AuClN2", "space_group": "P-1", "property": "spin–orbit splittings at the band edges", "method": {"name": "r²SCAN with spin–orbit coupling", "program": "dft", "known_error": "In our tests on 11 semiconductors with no atom heavier than tellurium, r²SCAN's split-off energies were typically 5% under the measured ones (in Carrier and Wei, arXiv:cond-mat/0403409), while its gaps are usually too narrow, and its spin splittings have had only one test against measurement (Sakano et al., arXiv:1205.3005)."}, "notes": ["The bands, and so the gap, were made self-consistent with spin–orbit coupling, with no atom moved.", "The crystal has an inversion, which with time reversal keeps every level twofold, so no band's spins are split.", "Coordinates of k are in the reciprocal axes of the conventional cell.", "The remaining notes are on the crystal's structure and ground state.", "In a crystal of molecules, the gap in r²SCAN+rVV10 was typically 35 to 45% narrower than by G₀W₀ in our tests.", "With spin–orbit coupling a gap in r²SCAN+rVV10 is usually too narrow, so it needn't be nearer the real one than the gap without."], "values": {"r²SCAN_gap_without_the_coupling_eV": 3.59, "r²SCAN_gap_with_the_coupling_eV": 3.42, "valence_top_at": "zone-boundary point k = (0, 0.5, 0)", "conduction_bottom_at": "zone-boundary point k = (0, 0.5, 0)", "valence_spin_splitting_meV": 0, "valence_spin_splitting_coefficient_α_eV_Å": 0, "conduction_spin_splitting_meV": 0, "conduction_spin_splitting_coefficient_α_eV_Å": 0}, "structure": {"cell": {"a": 8.996, "b": 8.742, "c": 9.932, "alpha": 66.74, "beta": 81.02, "gamma": 61.16}, "sites": [["Au", "1a", 0, 0, 0], ["Au", "1f", 0.5, 0, 0.5], ["Au", "2i", 0.1949, 0.9709, 0.6809], ["C", "2i", 0.069, 0.2333, 0.1132], ["C", "2i", 0.1701, 0.4189, 0.1759], ["C", "2i", 0.2701, 0.1207, 0.9733], ["C", "2i", 0.3075, 0.2293, 0.016], ["C", "2i", 0.3308, 0.6327, 0.2654], ["C", "2i", 0.3435, 0.328, 0.6019], ["C", "2i", 0.3797, 0.8207, 0.3708], ["C", "2i", 0.3905, 0.4187, 0.6579], ["N", "2i", 0.1209, 0.1246, 0.0347], ["N", "2i", 0.1793, 0.2992, 0.1034], ["N", "2i", 0.4356, 0.6774, 0.3251], ["N", "2i", 0.4883, 0.1789, 0.5847], ["H", "2i", 0.0439, 0.7358, 0.824], ["H", "2i", 0.0389, 0.4966, 0.2009], ["H", "2i", 0.2172, 0.5154, 0.1023], ["H", "2i", 0.2034, 0.6893, 0.3058], ["H", "2i", 0.2191, 0.3585, 0.5722], ["H", "2i", 0.2475, 0.3323, 0.2779], ["H", "2i", 0.2474, 0.9152, 0.3753], ["H", "2i", 0.3357, 0.044, 0.902], ["H", "2i", 0.3184, 0.5418, 0.6857], ["H", "2i", 0.327, 0.6921, 0.1457], ["H", "2i", 0.3872, 0.4808, 0.3014], ["H", "2i", 0.4106, 0.2643, -0.0065], ["Cl", "2i", 0.016, 0.2257, 0.494], ["Cl", "2i", 0.3665, 0.7058, 0.8671]], "relaxed_in": "r²SCAN+rVV10", "starting_structure": "a measured one from the Crystallography Open Database"}, "ground_state": {"method": "r²SCAN+rVV10", "program": "dft", "energy_above_hull_meV_per_atom": 242, "magnetic_order": "none"}, "notes_on_the_results": {"notes": ["Without the coupling, neither edge is a threefold level that lies clear of the other bands, so no split-off energy is given.", "The remaining notes are on the crystal's structure and ground state.", "Its volume ends 8% smaller and its cell's b ends 7% shorter than in the measured structure from which it began. The calculation leaves out thermal and zero-point expansion."]}, "run_times": {"this_property": ["r²SCAN single point, 2 runs (56 atoms): 10 s (3×3×3 k-mesh) and 29 s (80 k-points) on 16 vCPUs (AMD EPYC).", "r²SCAN single point with band energies, 3 runs (56 atoms, 3×3×3 k-mesh): from 14 s (bands at 15 k-points) to 43 s (bands at 60 k-points) on 16 vCPUs, summing to 79 s.", "r²SCAN+SOC single point with band energies (56 atoms, 3×3×3 k-mesh, with a search for the band edges over many further k-points): 67 s on 16 vCPUs (Intel Xeon).", "Together these used 49 vCPU-minutes."]}}